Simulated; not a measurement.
{"formula": "RbAgIrF6", "space_group": "C2", "property": "electric field gradients and quadrupole couplings", "method": {"name": "r²SCAN", "program": "dft", "known_error": "These runs use the DFT code's usual PAW data, as the ground state did."}, "notes": ["The gradients are for atoms at rest. Vzz is the tensor's principal value of largest size. A coupling is the size of eQVzz/h, for the isotope's tabulated quadrupole moment Q (Stone, IAEA, INDC(NDS)-0833, 2021). A site's number counts its element's sites in the structure's order.", "Spin–orbit coupling is left out, which can move the gradients at and beside Ir. In our tests it moved some heavy elements' by next to nothing, and Bi's in Bi₂Se₃ by over half.", "The gradients are those of the magnetic state, whose order, uneven filling of the orbitals or slight distortion can give a site a gradient or an asymmetry that the structure's symmetry forbids. Where it makes a site's atoms differ, the largest is given. An NQR line leaves out the hyperfine field of that order, which would split it.", "The gradient at Ir depends on how its open d shell is filled, which spin–orbit coupling, left out here, can change. In our tests on four salts of Fe with nearly degenerate d orbitals, the splittings were mostly 1.6 to 3 times too large.", "The remaining notes are on the crystal's structure and ground state.", "The magnetic orders were compared without spin–orbit coupling, which is strong on Ir, and can change which is lowest.", "r²SCAN can choose the wrong magnetic order, or give one to a crystal that really has none."], "caution": "The crystal's structure or ground state is in some doubt; see the notes after the results.", "values": {"sites": {"Rb": {"Vzz_1e21_V_per_m2": -1.63, "asymmetry": 0.15, "isotope": "87Rb", "quadrupole_coupling_size_MHz": 5.25, "highest_NQR_line_MHz": 2.63}, "Ag": {"Vzz_1e21_V_per_m2": 6.06, "asymmetry": 0.37}, "Ir": {"Vzz_1e21_V_per_m2": -43.0, "asymmetry": 0.08, "Vzz_axis": "towards a neighbouring F", "isotope": "191Ir", "quadrupole_coupling_size_MHz": 848, "highest_NQR_line_MHz": 424}, "F1": {"Vzz_1e21_V_per_m2": 15.6, "asymmetry": 0.62}, "F2": {"Vzz_1e21_V_per_m2": 15.1, "asymmetry": 0.18}, "F3": {"Vzz_1e21_V_per_m2": 16.7, "asymmetry": 0.28}}}, "structure": {"cell": {"a": 6.161, "b": 10.171, "c": 5.539, "beta": 90.59}, "sites": [["Rb", "2a", 0, 0, 0], ["Ag", "2b", 0, 0.6812, 0.5], ["Ir", "2b", 0, 0.3367, 0.5], ["F", "4c", 0.1346, 0.4744, 0.6891], ["F", "4c", 0.1413, 0.203, 0.692], ["F", "4c", 0.2368, 0.8337, 0.7032]], "relaxed_in": "r²SCAN", "starting_structure": "a calculated one from the Alexandria database"}, "ground_state": {"method": "r²SCAN", "program": "dft", "energy_above_hull_meV_per_atom": 27, "magnetic_order": "ferromagnetic"}, "notes_on_the_results": {"notes": ["By Löwdin's projections in the DFT code, Ir's d orbitals hold 6.71 electrons, and dxy + dx²−y² − (dxz + dyz)/2 − dz² is −0.64, with z along the axis of Vzz. These counts move charge from anions to cations, so they compare only between sites with like neighbours, and to about 0.03 electron. A positive imbalance makes Vzz more positive, but uneven p orbitals, which aren't counted, often outweigh it.", "The gradient at Ir is less sure than the known error says.", "The remaining notes are on the crystal's structure and ground state.", "The crystal's relaxation began in space group P312 with 9 atoms in the primitive cell, and didn't keep that symmetry.", "Without a U, the gap in r²SCAN of a compound with moments on an open d shell can be several times too narrow.", "We don't give the band gap with spin–orbit coupling, which is in doubt."]}, "run_times": {"this_property": ["r²SCAN single point with electric field gradients (18 atoms, 144 k-points, spin-polarised): 6.1 min on 4 vCPUs (Intel Xeon).", "r²SCAN single point (18 atoms, 144 k-points, spin-polarised): 46 s on 16 vCPUs (AMD EPYC).", "Together these used 37 vCPU-minutes."]}}